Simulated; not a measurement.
{"formula": "GaTaO4", "space_group": "P2/c", "property": "point defect", "of": {"defect": "Ti on Ta's site"}, "method": {"name": "r²SCAN supercell at one k-point, searched from several starting structures in PBEsol, relaxed in VASP, given its energies by single points in our DFT code, corrected for its size, and set against HSE06's band edges, with VASP's changes of energy in a larger supercell of 192 atoms", "program": "VASP 6.6.1 for the supercells' structures, with our DFT code for their energies, our DFT code for the band edges and the permittivity, and pydefect 0.10.1 for the correction", "known_error": "Twenty-four acceptors' levels were 0.26 eV from measured ones on average, and mostly too deep, and localised holes were up to 0.8 eV too deep; formation energies were 0.5 eV off for Schottky and Frenkel pairs, nearly all in halides, and a like calculation of neutral oxygen vacancies was 0.8 eV off; those tests had no larger supercell, with which 21 acceptors' error fell from 0.22 to 0.16 eV. All those tests but the oxygen vacancies' had VASP's energies for the supercells, and not our DFT code's. The cells weren't relaxed again in our DFT code, which would usually change the energies only slightly. A capture's relaxation and emission peak are more sensitive to that."}, "notes": ["Charges from +3 to −2 were calculated, in a supercell of 96 atoms whose images lie 10.7 Å apart. There, at one mean-value k-point, away from Γ, VASP relaxed 46 defect structures with PBEsol, and then, with r²SCAN, the best at each charge that the defect held. A relaxation stops, often at its first step in the second functional, once it is predicted to gain under 4 meV more in the first or 8 meV in the second, and that gain is counted. One that runs out of steps may have up to 50 meV left. The size correction (after Kumagai and Oba) uses a static permittivity of 19 to 26 by axis.", "The remaining notes are on the crystal's structure and ground state.", "In a wide-gap oxide of Ti, V, Nb, Ta, Mo or W, the gap in r²SCAN is typically 0 to 15% below the measured edge of absorption, by our tests."], "caution": "Some of these results are doubtful; see the notes after them.", "values": {"host_band_gap_eV": 5.14, "stable_charges": [3, 0, -1, -2], "further_charges_may_be_stable": true, "transition_levels": [{"charges": "+3/0", "above_valence_band_eV": 0.81, "below_conduction_band_eV": 4.34}, {"charges": "0/-1", "above_valence_band_eV": 1.16, "below_conduction_band_eV": 3.98, "kind": "hole localised at the defect"}, {"charges": "-1/-2", "above_valence_band_eV": 4.98, "below_conduction_band_eV": 0.16}], "formation_energy_with_fermi_level_at_valence_band_top_eV": {"+3": -0.6, "+2": 0.22, "+1": 1.04, "0": 1.81, "-1": 2.98, "-2": 7.96}, "formation_energy_with_fermi_level_in_mid_gap_eV": 0.41, "growth_for_these_energies": {"favours_the_defect": "most", "chemical_potentials_from_elements_at_0_K_eV": {"Ti": -7.78, "Ta": -8.16}, "in_equilibrium_with": ["O₂ gas at 1000 K and 1 bar", "solid Ga₂O₃ from the Materials Project", "solid TiO₂ from the Materials Project"]}, "unpaired_electrons": {"+3": 0, "0": 1, "-1": 0, "-2": 1}, "capture_of_a_carrier": {"charge_before": 0, "captures": "electron", "zero_phonon_line_eV": 3.98, "relaxation_energy_eV": 1.26, "mean_phonon_energy_meV": 54, "huang_rhys_factor": 23.4, "classical_barrier_to_nonradiative_capture_eV": 1.46, "emission_peak_if_radiative_eV": 2.72, "emission_width_at_300_K_eV": 0.7}}, "structure": {"cell": {"a": 4.595, "b": 5.574, "c": 4.966, "beta": 90.53}, "sites": [["Ga", "2e", 0, 0.1617, 0.25], ["Ta", "2f", 0.5, 0.6797, 0.25], ["O", "4g", 0.229, 0.1139, 0.9206], ["O", "4g", 0.2718, 0.386, 0.4194]], "relaxed_in": "r²SCAN", "starting_structure": "a calculated one from the Materials Cloud three-dimensional crystals database, as copied in the data set Massive Atomic Diversity"}, "ground_state": {"method": "r²SCAN", "program": "our DFT code", "energy_above_hull_meV_per_atom": 0, "magnetic_order": "none"}, "notes_on_the_results": {"notes": ["Aligned by the mean electrostatic potential, HSE06's valence-band top lies 0.75 eV below r²SCAN's, and its conduction-band bottom 0.32 eV above r²SCAN's, whose gap is 4.07 eV with the supercell's settings. These values leave out spin–orbit coupling, which hardly changes the ground state's gap. Unless it is said below, a deep level stays put while those edges move, so its depth changes by that edge's shift.", "The formation energies and levels are from single points in our DFT code with r²SCAN, at the same k-point, on the structures that VASP relaxed: the perfect cell's and the defect's at charges of +3, +2, +1, 0, −1 and −2, and also as the trapped hole distorts it. The elements' energies are our DFT code's too, as the chemical potentials are. The structures, the spins, the orbitals that decide which states count, the changes in the larger supercell and the relaxation that follows a capture are VASP's. So are r²SCAN's own gap and band edges above, and the energy by which the perfect crystal traps a carrier, which therefore compares only roughly with the energies here.", "With r²SCAN, VASP also relaxed the states that are stable or nearly so in a larger supercell, of 192 atoms whose images lie 13.5 Å apart, and corrected them likewise. That changed their energies by +0.05 eV at +3, 0.00 eV at +2, −0.01 eV at +1, −0.12 eV at 0, 0.00 eV at 0 with the hole trapped, 0.00 eV at −1 and +0.01 eV at −2. The results include those changes, while the structures, the relaxation that follows a capture and any other state's energy are the first cell's. Counting from the valence-band top, the first cell alone gave (+3/0) at 0.82 eV; (0/−1) at 1.17 eV; (−1/−2) at 4.97 eV.", "The level (+3/0) takes more than one electron at once, but there the charge +2 lies 0.02 eV higher and +1 lies 0.03 eV higher, so near that a negative U isn't shown. At the level (0/−1) the hole is localised on a single O (one with 2 Ga and 1 Ti neighbours). Its energy is taken from the orbital that it empties, in the distorted cell with that orbital filled, since r²SCAN would spread it out, and moves with the valence-band top from r²SCAN to HSE06.", "At a charge of −1, it has 6 O at 1.86 to 2.15 Å, where Ta had 6 O at 1.90 to 2.12 Å. At a charge of −2, with one unpaired electron and 73% of the atoms' spin on one Ti, it has 6 O at 1.91 to 2.15 Å, where Ta had 6 O at 1.90 to 2.12 Å. At a charge of +3, it has 6 O at 1.82 to 2.18 Å, where Ta had 6 O at 1.90 to 2.12 Å, and lies 0.5 Å off the site, and one O atom has moved 1.7 Å off its site, and two O have formed a bond of 1.46 Å. At a charge of 0 the defect has the localised hole. 75% of its orbital is on one O, with 6% on another O nearby. The first O's bond to Ti, of 1.86 Å, lengthens by 0.26 Å, and its 2 bonds to Ga, of 1.96 to 2.01 Å, lengthen by 0.05 Å.", "At a charge of +1 it or the atoms near it can rearrange, but the best such structure that was found misses being stable by 0.03 eV where it comes nearest: it has 6 O at 1.80 to 2.23 Å, where Ta had 6 O at 1.90 to 2.12 Å, and lies 0.3 Å off the site, and one O atom has moved 1.1 Å off its site, and two O have formed a bond of 1.49 Å.", "At a charge of 0 the defect can capture an electron from the conduction-band bottom, which frees 3.98 eV. The atoms then move, by 2.6 amu^½ Å in mass-weighted distance, and give 1.26 eV to phonons, so the emission peaks at 2.72 eV. Of that relaxation, 0.33 eV is the correction for the cell's size, mostly for the ions' polarisation beyond it. The motion and its forces are only those within the cell. By the forces that set off that motion, the phonons' mean energy is 54 meV, and so the Huang–Rhys factor is 23. That makes the band 0.61 eV wide at half its height in the cold, and 0.70 eV at 300 K. The two states' parabolas cross 1.5 eV up, which is the classical barrier to capture without light. Any error in HSE06's gap passes into these energies. Stiff modes rule the phonons' mean energy, so the Huang–Rhys factor is a lower bound. This isn't the light of a transition within Ti's own d or f shells, which wasn't calculated. The electron is taken from its band's edge, though by this method it first traps itself in this crystal, by 0.27 eV, which would lower the zero-phonon line by as much. In our tests in GaN, this method's emission peaks were 0.15 to 0.9 eV too low.", "Where Ti has a partly filled d or f shell, its levels are less sure, since r²SCAN misplaces such a shell. That near the conduction-band bottom, and at so high a charge, (−1/−2) may not lie in the gap at all, given the error of the correction for the cell's size.", "By this method a hole also traps itself in the perfect crystal, by 0.68 eV, so no more than the rest of its depth binds it to the defect.", "O₂ is taken as no richer than at 1000 K and 1 bar, and all else is at 0 K. With the Fermi level less than 0.20 eV above the valence-band top, or less than 2.17 eV below the conduction-band bottom, its energy is below zero, so it would form until it had pushed the Fermi level back.", "The level (−1/−2) lies inside r²SCAN's own conduction band, and would leave the gap if it moved with that edge to HSE06's. By this method, the last hole at a charge of +3 is bound hardly more deeply, if at all, than one that traps itself in the perfect crystal, which gains 0.68 eV with its self-interaction avoided. So it may belong or pass to the host, and that charge may not be stable. By this method, the last electron at a charge of −2 is bound hardly more deeply, if at all, than one that traps itself in the perfect crystal, which gains 0.27 eV with its self-interaction avoided. So it may belong or pass to the host, and that charge may not be stable. This Ti has no valence electron left to give once the defect's charge is −1, so at +3 the further holes are on the host's atoms. Only the nearest neighbours are listed, so longer bonds may be left out. In such a compound of Ta, HSE06's gap may be too wide as well as too narrow, and the levels' depths err with it. The edges' error also passes into the formation energies of charged states, and of those with a shallow or localised carrier."]}, "run_times": {"this_property": ["Our DFT code, r²SCAN single point (12 atoms, 72 k-points): 7 s on 4 vCPUs (Intel Xeon 6975P-C).", "Our DFT code, HSE06 single point with band energies (12 atoms, 48 k-points, bands at 11 k-points): 92 s on 16 vCPUs (AMD EPYC).", "Our DFT code, r²SCAN single point with band energies (12 atoms, 160 k-points, bands at 4 k-points): 10 s on 4 vCPUs (AMD EPYC).", "Our DFT code, r²SCAN DFPT Γ-point phonons, permittivity and Born charges with their ground state (12 atoms, 72 k-points, further k-points of its own for the field's response): 22 s on 16 vCPUs (AMD EPYC).", "pydefect, finite-size charge corrections, 62 runs: 2 to 5 s each on 4 vCPUs, summing to 2.5 min.", "Our DFT code, r²SCAN single point, 8 runs (96 atoms, 1 k-point): from 25 s (charged cell) to 82 s (spin-polarised, charged cell) on 4 vCPUs (Intel Xeon), summing to 7.0 min.", "Our DFT code, r²SCAN single point with band energies (12 atoms, 160 k-points, bands at 18 k-points): 16 s on 4 vCPUs (Intel Xeon).", "Its runs, timed or not, include those on the perfect crystal, and any on an element, but not those behind its hull of competing phases."]}}